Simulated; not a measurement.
{"material": "amorphous In₆₀Al₂₂Sn₁₈ oxide", "family": "amorphous oxide semiconductors", "design": {"base": "In", "second": "Sn", "second_percent": 18, "third": "Al", "third_percent": 22, "fourth": null, "fourth_percent": 0}, "nominal_atomic_percent": {"Al": 8.49, "In": 23.17, "O": 61.39, "Sn": 6.95}, "method": "One cell of this glass, which learned potentials quenched from the melt and DFT then relaxed. One cell's values scatter about the glass's. Springs kept the hot anions from pairing. So fast a quench leaves more disorder than a real glass has, and the composition may really crystallise or unmix. VASP then calculated the cells in r²SCAN+rVV10 at one k-point, without spin. A cell counts as relaxed if no force is over 0.15 eV/Å. A learned potential proposes how the ions follow a strain or a field, and directions in which it slides are pinned. That can leave one cell's modulus a fifth too high. The moduli are Voigt's averages, an upper bound. Neighbours are counted within 1.32 times the cation's usual distance to its three nearest anions, and their means are over the cations. The mean bond length averages each kind of bond's median. The formation energy is from the elements' crystals and molecules, whose runs had their own cutoff and k-meshes, with no correction. The electrons' responses are plain r²SCAN's. ε∞ is from our DFT code, by perturbation theory on a 3×3×3 mesh, with the cells as VASP had relaxed them. The ions' part of κ is VASP's, with Born charges from a finite field at one k-point. The spectrum is VASP's, of independent electrons on a 3×3×3 mesh, with the empty bands raised by HSE06's shift. Tauc's line is fitted where α is 30,000 to 200,000 per cm, and no gap is given where it ends well below the cells' lowest transitions. The index is at 633 nm, from our DFT code's ε∞, with that spectrum's dispersion.", "check_against_measurements": {"summary": "Against measurements on dense films and bulk glasses of oxides and oxynitrides, this method's mean error, and its root-mean-square error in a change, were: density 1% low and 5% (45 cases); Young's modulus 18% low and 21% (29 cases); index 1% high and 3% (34 cases); dielectric constant κ 3% low and 37% (76 cases); Tauc gap 13% low and 23% (31 cases, and 1 with no value). Over amorphous materials of all sorts, they were 1% high and 2% for 50 bond lengths, and 1% high and 13% for 53 coordination numbers. No formation energy or thermal conductivity was compared. Those cases had ε∞ from VASP's finite field at one k-point, so the index and κ with our DFT code's ε∞ haven't been compared with measurements.", "properties": {"density": {"bar": "met", "least_change_taken_as_resolved": "12%"}, "Young's modulus": {"bar": "missed, with an error in a change of 21% (23% among films), against a bar of 11% and 64% for predicting no change", "least_change_taken_as_resolved": "26%"}, "refractive index": {"bar": "missed, with an error in a change of 4.1% among films, against a bar of 3.5% and 19% for predicting no change", "least_change_taken_as_resolved": "7%"}, "dielectric constant κ": {"bar": "missed, with an error in a change of 37% (45% among films), against a bar of 15% and 90% for predicting no change", "least_change_taken_as_resolved": "57%"}, "mean bond length": {"bar": "missed, with an error in a change of 2.7% among films, against a bar of 2% and 22% for predicting no change", "least_change_taken_as_resolved": "4%"}, "mean coordination number": {"bar": "missed, with an error in a change of 13% (15% among films), against a bar of 10% and 69% for predicting no change", "least_change_taken_as_resolved": "17%"}}}, "atoms_in_the_cell": {"Al": 9, "In": 23, "O": 62, "Sn": 7}, "density_g_per_cm3": 6.169, "youngs_modulus_gpa": 118.713, "mean_coordination": 5.462, "mean_bond_length_angstrom": 2.073, "formation_energy_ev_per_atom": -2.078, "static_dielectric_constant": 15.472, "refractive_index": 2.082, "bulk_modulus_gpa": 121.128, "shear_modulus_gpa": 44.407, "electronic_dielectric_constant": 4.127, "hse06_gap_between_levels_at_gamma_ev": 2.392, "failures": [], "structure_from_the_learned_potential": {"cubic_cell_side_angstrom": 10.829, "positions_angstrom": {"Al": [[7.404, 2.044, 6.339], [8.011, 6.346, 2.465], [7.009, 9.222, 1.516], [2.45, 4.622, 6.118], [9.303, 10.329, 5.834], [0.741, 4.279, 8.922], [3.507, 2.126, 3.962], [5.296, 1.366, 8.697], [5.76, 10.139, 6.862]], "In": [[9.744, 7.439, 10.404], [4.254, 1.481, 1.243], [1.724, 6.575, 2.054], [9.859, 8.757, 3.338], [1.578, 10.147, 5.47], [1.42, 9.72, 1.256], [7.34, 7.384, 5.693], [6.125, 6.935, 9.961], [2.371, 7.232, 9.605], [8.648, 2.299, 8.989], [4.516, 9.699, 9.894], [8.262, 9.422, 8.755], [3.905, 8.97, 3.312], [3.614, 4.097, 10.062], [0.138, 7.371, 6.977], [9.804, 1.496, 3.6], [7.013, 3.906, 0.396], [9.157, 0.421, 0.663], [10.005, 4.361, 1.326], [1.28, 2.331, 0.854], [10.568, 2.357, 6.634], [3.803, 7.62, 6.735], [2.966, 1.77, 6.873]], "O": [[4.297, 2.877, 8.175], [8.21, 9.1, 6.618], [0.688, 4.954, 2.75], [0.607, 0.442, 0.062], [4.384, 7.733, 8.96], [3.002, 8.725, 5.136], [8.041, 7.176, 9.062], [7.371, 0.123, 1.834], [5.774, 8.62, 0.374], [0.918, 7.557, 0.301], [8.841, 0.983, 6.725], [8.006, 8.127, 2.453], [7.985, 4.35, 2.414], [9.471, 0.28, 9.255], [0.684, 4.143, 10.76], [2.617, 2.22, 2.454], [5.578, 8.518, 6.172], [6.32, 10.03, 8.54], [3.239, 5.783, 0.608], [8.014, 2.112, 0.111], [7.764, 2.179, 4.286], [8.229, 4.386, 9.625], [10.814, 0.695, 5.201], [5.452, 4.999, 9.343], [10.605, 8.985, 5.542], [10.209, 2.334, 1.774], [4.342, 0.258, 7.626], [6.35, 0.541, 5.755], [3.382, 10.23, 1.705], [6.429, 6.018, 1.149], [5.018, 3.605, 0.869], [9.553, 6.637, 3.57], [8.579, 10.425, 4.219], [1.346, 0.417, 7.413], [10.638, 2.744, 8.715], [5.088, 1.533, 3.237], [6.159, 3.366, 5.866], [1.542, 3.53, 7.204], [10.408, 10.504, 2.282], [4.912, 4.241, 3.481], [10.509, 5.758, 8.559], [2.287, 5.242, 8.931], [3.011, 0.747, 4.993], [6.756, 2.065, 8.072], [3.661, 6.909, 2.941], [2.346, 9.501, 9.941], [8.638, 3.518, 6.97], [5.169, 0.799, 10.347], [3.159, 3.28, 5.249], [9.321, 6.274, 6.183], [10.336, 3.335, 4.745], [1.261, 5.845, 5.617], [3.919, 5.523, 6.583], [1.164, 8.419, 2.899], [6.782, 5.865, 7.099], [10.439, 8.704, 8.708], [2.903, 2.208, 10.465], [8.508, 9.201, 0.106], [7.005, 6.058, 4.078], [9.091, 6.131, 0.977], [1.976, 7.94, 7.635], [5.881, 9.411, 3.176]], "Sn": [[10.533, 5.263, 4.538], [6.678, 0.354, 3.743], [6.774, 3.999, 4.048], [4.68, 5.472, 1.983], [0.662, 10.443, 9.072], [8.592, 5.349, 7.92], [5.407, 4.433, 7.391]]}}, "structure_relaxed_by_dft": {"cubic_cell_side_angstrom": 10.821, "positions_angstrom": {"Al": [[7.394, 2.032, 6.33], [8.01, 6.341, 2.462], [7.009, 9.213, 1.516], [2.446, 4.623, 6.114], [9.298, 10.311, 5.832], [0.739, 4.275, 8.916], [3.51, 2.13, 3.96], [5.278, 1.38, 8.699], [5.721, 10.136, 6.867]], "In": [[9.726, 7.437, 10.4], [4.268, 1.483, 1.239], [1.719, 6.575, 2.056], [9.862, 8.755, 3.337], [1.576, 10.129, 5.434], [1.426, 9.721, 1.252], [7.333, 7.396, 5.675], [6.125, 6.931, 9.947], [2.357, 7.218, 9.596], [8.637, 2.3, 8.983], [4.504, 9.684, 9.922], [8.243, 9.426, 8.747], [3.901, 8.96, 3.305], [3.602, 4.093, 10.051], [0.129, 7.362, 6.971], [9.795, 1.5, 3.597], [7.005, 3.925, 0.391], [9.142, 0.438, 0.666], [10.003, 4.356, 1.321], [1.282, 2.321, 0.849], [10.562, 2.348, 6.631], [3.8, 7.618, 6.742], [2.952, 1.776, 6.871]], "O": [[4.289, 2.884, 8.172], [8.228, 9.074, 6.623], [0.698, 4.94, 2.751], [0.602, 0.443, 0.058], [4.375, 7.724, 8.957], [3.015, 8.72, 5.139], [8.039, 7.172, 9.046], [7.364, 0.129, 1.841], [5.769, 8.6, 0.388], [0.904, 7.561, 0.313], [8.838, 0.979, 6.717], [8.004, 8.12, 2.461], [7.999, 4.349, 2.423], [9.456, 0.283, 9.247], [0.698, 4.143, 10.753], [2.624, 2.226, 2.446], [5.573, 8.52, 6.158], [6.292, 9.992, 8.536], [3.236, 5.795, 0.592], [7.998, 2.129, 0.121], [7.758, 2.174, 4.296], [8.22, 4.386, 9.606], [10.807, 0.686, 5.189], [5.455, 4.992, 9.341], [10.599, 8.973, 5.535], [10.2, 2.33, 1.768], [4.325, 0.272, 7.626], [6.346, 0.532, 5.763], [3.407, 10.215, 1.671], [6.428, 6.012, 1.159], [5.008, 3.597, 0.866], [9.565, 6.637, 3.549], [8.567, 10.41, 4.222], [1.335, 0.411, 7.396], [10.636, 2.734, 8.722], [5.09, 1.533, 3.243], [6.158, 3.365, 5.867], [1.531, 3.523, 7.193], [10.406, 10.499, 2.283], [4.914, 4.235, 3.48], [10.498, 5.748, 8.543], [2.281, 5.234, 8.908], [3.009, 0.749, 4.988], [6.747, 2.051, 8.065], [3.666, 6.899, 2.94], [2.339, 9.495, 9.933], [8.628, 3.511, 6.967], [5.186, 0.794, 10.342], [3.163, 3.286, 5.244], [9.308, 6.26, 6.159], [10.327, 3.325, 4.74], [1.256, 5.841, 5.612], [3.915, 5.522, 6.578], [1.196, 8.432, 2.911], [6.769, 5.874, 7.084], [10.427, 8.698, 8.704], [2.901, 2.191, 10.444], [8.485, 9.197, 0.113], [7.022, 6.046, 4.081], [9.075, 6.116, 0.965], [1.966, 7.934, 7.632], [5.878, 9.398, 3.175]], "Sn": [[10.519, 5.254, 4.532], [6.67, 0.346, 3.748], [6.777, 3.994, 4.048], [4.671, 5.459, 1.977], [0.658, 10.434, 9.061], [8.58, 5.349, 7.903], [5.403, 4.436, 7.386]]}}, "run_times": ["r²SCAN response to a field in our DFT code, 4 runs (101 atoms): 25 to 35 s each on one H100."]}